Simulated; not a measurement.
{"formula": "YCu2Zn10", "space_group": "Fmmm", "property": "relaxed structure and formation energy", "method": {"name": "r²SCAN", "program": "dft", "known_error": "On alloys and other crystals with few anions or none in our tests, it missed measured formation enthalpies by 0.05 eV per atom and volumes by 1.5% on average. Its competing phases and elements may have used any of our builds. Put on one zero, their energies agreed within 0.13 meV per atom in nine of ten, but about one magnetic run in fifty ended in another state."}, "notes": ["A learned potential took the relaxation's first steps, and DFT finished it. No distortion of lower symmetry was looked for, except any that an order of spins or orbitals brings, so the crystal may be unstable against one.", "The hull is built from a list of measured and predicted phases of these elements, in the same method. Most of those were relaxed by a learned potential and then loosely by DFT, which in a few left the potential's cell as it was.", "In our tests the cohesive energies of 22 transition metals missed by 0.4 eV per atom on average, and a compound carries its elements' errors in proportion.", "The states at the Fermi level are averaged over about 0.1 eV.", "A label such as Zn1 counts that element's sites, in the structure's order.", "The formation energy is relative to hcp Y (ferromagnetic in r²SCAN, unlike the real metal; the moments lower that metal by about 40 meV per Y atom), fcc Cu and hcp Zn.", "Our list of phases has no other structure of this formula, so none was compared."], "structure": {"cell": {"a": 4.962, "b": 12.379, "c": 12.407}, "sites": [["Y", "4a", 0, 0, 0], ["Cu", "8e", 0.25, 0.25, 0], ["Zn", "8d", 0.25, 0, 0.25], ["Zn", "16m", 0, 0.112, 0.3926], ["Zn", "16m", 0, 0.1792, 0.1718]], "relaxed_in": "r²SCAN", "before_relaxation": {"source": "a calculated one from the Alexandria database", "space_group": "Fmmm", "cell": {"a": 5.073, "b": 12.524, "c": 12.566}, "sites": [["Y", "4a", 0, 0, 0], ["Cu", "8e", 0.25, 0.25, 0], ["Zn", "8d", 0.25, 0, 0.25], ["Zn", "16m", 0, 0.111, 0.3933], ["Zn", "16m", 0, 0.1793, 0.1717]]}}, "values": {"formation_energy_eV_per_atom": -0.224, "energy_above_hull_meV_per_atom": 29, "cohesive_energy_eV_per_atom": 2.27, "band_gap_eV": 0.0, "states_at_fermi_level_per_eV_per_atom": 0.31, "unenhanced_sommerfeld_coefficient_mJ_per_K2_per_mol_of_atoms": 0.72, "density_g_per_cm3": 7.58, "volume_Å3_per_atom": 14.65, "magnetic_order": "none", "dimensions_of_bonding": 3, "is_polar": false, "nearest_neighbours_Å": {"Cu–Cu": 2.48, "Zn–Zn": 2.48, "Cu–Zn": 2.5, "Y–Zn": 3.08}, "neighbours": {"Y": "16 Zn (4 at 3.08, 8 at 3.14 and 4 at 3.34 Å) and 4 Cu at 3.33 Å", "Cu": "2 Cu at 2.48 Å, 8 Zn (4 at 2.50 and 4 at 2.62 Å) and 2 Y at 3.33 Å [icosahedron]", "Zn1": "10 Zn (2 at 2.48, 4 at 2.57 and 4 at 2.72 Å) and 2 Y at 3.34 Å [icosahedron]", "Zn2": "2 Cu at 2.50 Å, 8 Zn at 2.57 to 2.86 Å and 2 Y at 3.14 Å [distorted icosahedron]", "Zn3": "11 Zn at 2.61 to 3.15 Å, 2 Cu at 2.62 Å and 1 Y at 3.08 Å"}, "lowest_mixture_of_other_formulas": [{"formula": "YCu2Zn9", "space_group": "I4_1/amd", "share_of_atoms": 0.668, "formation_energy_eV_per_atom": -0.27, "structure_is_from": "Alexandria"}, {"formula": "Y2Zn17", "space_group": "R-3m", "share_of_atoms": 0.202, "formation_energy_eV_per_atom": -0.283, "structure_is_from": "the Materials Project"}, {"formula": "Cu17Zn35", "space_group": "P1", "share_of_atoms": 0.13, "formation_energy_eV_per_atom": -0.115, "structure_is_from": "the Materials Project"}], "energy_above_that_mixture_meV_per_atom": 29}, "notes_on_the_results": {"notes": ["The relaxed crystal is itself among the listed phases, one from Alexandria.", "No lower state came from starting with parallel spins."]}, "run_times": {"relaxation_and_ground_state": ["The learned potential PET-MAD, first guess at the structure, which DFT may not use (13 atoms): 15 s on 4 vCPUs (AMD EPYC).", "r²SCAN single point, 4 runs (13 atoms): from 12 s (160 k-points, light settings) to 24 s (160 k-points, spin-polarised, light settings) on 4 vCPUs (AMD EPYC), summing to 70 s.", "r²SCAN single point (13 atoms, 500 k-points): 12 s on 16 vCPUs (AMD EPYC).", "r²SCAN relaxation (13 atoms, 180 k-points, 8 steps): 15 s on 16 vCPUs (AMD EPYC).", "r²SCAN single point with band energies (13 atoms, 256 k-points, bands at 224 k-points): 18 s on 16 vCPUs (AMD EPYC).", "Together these used 18 vCPU-minutes."]}}